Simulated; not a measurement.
{"material": "amorphous B₀.₉Si₀.₁O₁.₅₅ on Ge₇Sn", "family": "amorphous insulators on silicon, germanium and other cubic channels", "design": {"channel": "Ge7Sn", "host": "B", "guest": "Si", "share": 0.1, "nitrogen": 0}, "what": "one cell of amorphous B₀.₉Si₀.₁O₁.₅₅", "formula": "B46O79Si5", "method": "Quenched from the melt with the learned potential PET-MAD, which also gave the vibrations, and relaxed with its cell in r²SCAN (our DFT code). The gap with vibrations is from one snapshot, so its difference from the gap at rest is noisy. A gap is at Γ. It passes over one filled level for every 20 anions, and up to as many empty ones that are spread over fewer than ten atoms. The optical permittivity is from r²SCAN in VASP.", "check_against_measurements": {"summary": "This method failed its check, against internal photoemission from one group on 12 channels and photoemission from seven groups on silicon. Between channels, a change in the insulator's conduction edge over the channel's valence edge was 0.68 eV off (root mean square), where 0.5 was allowed and predicting no change gives 0.70. A change of insulator was 0.69 eV off for electrons, against 0.64, and 0.87 for holes, against 0.92. Without silica, both were about twice as far off as predicting no change. Against internal photoemission, the conduction edges of insulators other than silica lay 0.5 eV too low on silicon, on average, and 0.5 eV too high on germanium. Barriers for holes were 0.7 eV too high on average, and Al₂O₃'s and HfO₂'s on silicon 0.9 to 2.3 eV too high. Nine of the alloy channels weren't compared, SiGe among them. The channel's gap, which the barrier for electrons subtracts, is unchecked, as are the density, the permittivity and the bonds.", "properties": {}}, "caveats": ["By our own rule, a cell is partly crystallised if its cations' strongest Bragg peak is over half a perfect crystal's. Glassy ones have 0.15 to 0.4 of it, and some lie between.", "The hybrid's gaps of these glasses can miss those of real films by about 2 eV either way. Silica's is 9.9 eV against a measured 8.9 (Afanas'ev and Stesmans, 2000)."], "quench_ps": 14.1, "partly_crystallised": false, "density_g_cm3": 1.536, "optical_permittivity_zz": 1.89, "gap_ev": {"r2scan": 6.702, "hse06": 7.701, "dielectric_dependent_pbe0": 11.248, "dielectric_dependent_pbe0_with_vibrations": 10.724}, "cations": {"B": {"anions_around": 3.0, "median_bond_angstrom": 1.364}, "Si": {"anions_around": 4.0, "median_bond_angstrom": 1.62}}, "largest_force_left_ev_angstrom": 0.054, "structure_from_learned_potential": {"lattice_angstrom": [[12.251, 0.0, 0.0], [0.0, 12.251, 0.0], [0.0, 0.0, 12.251]], "sites_fractional": [["O", 0.3696, 0.1444, 0.3091], ["O", 0.1985, 0.7177, 0.3152], ["B", 0.4347, 0.0085, 0.6824], ["O", 0.8589, 0.4317, 0.5886], ["O", 0.8804, 0.5284, 0.7519], ["B", 0.3247, 0.0589, 0.0827], ["O", 0.8438, 0.0517, 0.5229], ["O", 0.2122, 0.3975, 0.6196], ["O", 0.6792, 0.4293, 0.4683], ["B", 0.5509, 0.0127, 0.8369], ["O", 0.6366, 0.7882, 0.2275], ["B", 0.9285, 0.23, 0.1099], ["O", 0.7767, 0.0996, 0.6971], ["B", 0.1316, 0.767, 0.2417], ["O", 0.353, 0.7768, 0.7533], ["B", 0.0314, 0.9527, 0.6412], ["O", 0.9724, 0.9954, 0.3666], ["B", 0.0557, 0.0903, 0.1652], ["B", 0.952, 0.3035, 0.3867], ["O", 0.184, 0.1444, 0.608], ["B", 0.6099, 0.3366, 0.7483], ["B", 0.1593, 0.4355, 0.0153], ["B", 0.3116, 0.9482, 0.9218], ["B", 0.1468, 0.1728, 0.7104], ["O", 0.4274, 0.6774, 0.899], ["O", 0.9003, 0.6521, 0.0926], ["B", 0.3465, 0.4814, 0.98], ["O", 0.4286, 0.5395, 0.0285], ["O", 0.394, 0.4089, 0.5567], ["B", 0.1888, 0.3506, 0.1886], ["B", 0.3619, 0.6361, 0.492], ["O", 0.4878, 0.3686, 0.3907], ["O", 0.6279, 0.4594, 0.2546], ["O", 0.6856, 0.8597, 0.6295], ["O", 0.6706, 0.0814, 0.0953], ["O", 0.3211, 0.6842, 0.5859], ["O", 0.0239, 0.3863, 0.3941], ["O", 0.6576, 0.4151, 0.6838], ["B", 0.3465, 0.1515, 0.417], ["B", 0.116, 0.3702, 0.6702], ["B", 0.964, 0.3987, 0.9828], ["Si", 0.7352, 0.3868, 0.5787], ["O", 0.005, 0.1877, 0.1819], ["Si", 0.9014, 0.0966, 0.4134], ["O", 0.3838, 0.8631, 0.9246], ["B", 0.1976, 0.9677, 0.2005], ["B", 0.9258, 0.4653, 0.6719], ["O", 0.4627, 0.0531, 0.7806], ["O", 0.7465, 0.2529, 0.5802], ["O", 0.2548, 0.2853, 0.2501], ["O", 0.6654, 0.2646, 0.3287], ["O", 0.8003, 0.5971, 0.9099], ["O", 0.5064, 0.7082, 0.0774], ["O", 0.0497, 0.9323, 0.5337], ["B", 0.1591, 0.9905, 0.7925], ["B", 0.5406, 0.682, 0.5486], ["O", 0.3574, 0.3348, 0.7328], ["O", 0.2943, 0.591, 0.4182], ["O", 0.3642, 0.395, 0.9128], ["O", 0.5101, 0.9476, 0.6249], ["O", 0.9694, 0.8076, 0.41], ["O", 0.2403, 0.5108, 0.9999], ["B", 0.6087, 0.0137, 0.0316], ["O", 0.938, 0.9981, 0.6836], ["B", 0.7811, 0.0807, 0.0973], ["B", 0.8559, 0.5157, 0.8588], ["B", 0.6879, 0.5426, 0.2132], ["O", 0.8045, 0.1309, 0.3297], ["B", 0.3201, 0.3785, 0.6375], ["Si", 0.7821, 0.6357, 0.0344], ["O", 0.3787, 0.2356, 0.4835], ["B", 0.9364, 0.9449, 0.0888], ["O", 0.4728, 0.6357, 0.4737], ["O", 0.3371, 0.043, 0.9744], ["O", 0.2158, 0.9339, 0.8686], ["O", 0.5756, 0.0556, 0.9346], ["O", 0.0608, 0.4531, 0.9669], ["O", 0.3364, 0.162, 0.1214], ["O", 0.7145, 0.5445, 0.1048], ["O", 0.2938, 0.9688, 0.1456], ["Si", 0.607, 0.7907, 0.0988], ["O", 0.33, 0.0247, 0.65], ["B", 0.7722, 0.2382, 0.3306], ["B", 0.7234, 0.1937, 0.6728], ["B", 0.3185, 0.1966, 0.2258], ["B", 0.7155, 0.7779, 0.5614], ["O", 0.8229, 0.7759, 0.5294], ["O", 0.8795, 0.4206, 0.9144], ["O", 0.0344, 0.4453, 0.6688], ["O", 0.9532, 0.3279, 0.0668], ["O", 0.101, 0.2735, 0.7248], ["B", 0.3905, 0.7234, 0.6639], ["B", 0.4193, 0.3648, 0.8217], ["O", 0.7914, 0.7921, 0.3386], ["B", 0.2682, 0.0788, 0.5754], ["O", 0.0218, 0.017, 0.0868], ["O", 0.5019, 0.7144, 0.649], ["B", 0.8532, 0.049, 0.6331], ["O", 0.1483, 0.068, 0.2216], ["O", 0.5299, 0.3641, 0.8199], ["O", 0.6462, 0.2303, 0.7454], ["B", 0.6011, 0.9096, 0.6809], ["B", 0.7153, 0.7331, 0.2837], ["O", 0.5766, 0.9124, 0.0628], ["B", 0.8602, 0.7855, 0.425], ["O", 0.7247, 0.6226, 0.2825], ["O", 0.9752, 0.205, 0.4352], ["B", 0.4546, 0.6444, 0.0035], ["O", 0.1432, 0.8765, 0.2283], ["O", 0.2909, 0.069, 0.4662], ["Si", 0.615, 0.3838, 0.361], ["O", 0.9541, 0.8366, 0.0763], ["B", 0.3881, 0.7731, 0.8592], ["O", 0.1486, 0.1023, 0.7963], ["O", 0.8331, 0.1792, 0.0878], ["O", 0.1832, 0.3448, 0.0777], ["B", 0.1983, 0.6216, 0.3706], ["O", 0.055, 0.7085, 0.1858], ["O", 0.6471, 0.6994, 0.5222], ["B", 0.9991, 0.9116, 0.4371], ["B", 0.9698, 0.7352, 0.1188], ["O", 0.7123, 0.7476, 0.0307], ["O", 0.1132, 0.9294, 0.7117], ["O", 0.8511, 0.3196, 0.3382], ["B", 0.0885, 0.4568, 0.3384], ["O", 0.613, 0.9317, 0.7898], ["O", 0.1085, 0.5566, 0.3817], ["O", 0.8312, 0.9803, 0.0989], ["O", 0.1316, 0.4323, 0.2384], ["B", 0.421, 0.3391, 0.4741]]}, "structure_after_r2scan": {"lattice_angstrom": [[12.399, -0.647, -0.007], [-0.647, 13.126, -0.058], [-0.007, -0.058, 12.667]], "sites_fractional": [["O", 0.3568, 0.1218, 0.3143], ["O", 0.1347, 0.7083, 0.3633], ["B", 0.4228, 0.0248, 0.716], ["O", 0.878, 0.4651, 0.6408], ["O", 0.9477, 0.4357, 0.8121], ["B", 0.2813, 0.0348, 0.0965], ["O", 0.8244, 0.0763, 0.5321], ["O", 0.2386, 0.4169, 0.6197], ["O", 0.7399, 0.4344, 0.4845], ["B", 0.5202, 0.9746, 0.865], ["O", 0.6327, 0.7345, 0.1597], ["B", 0.9545, 0.1938, 0.1284], ["O", 0.7886, 0.1235, 0.7063], ["B", 0.1068, 0.7711, 0.2854], ["O", 0.2949, 0.7993, 0.7529], ["B", 0.0093, 0.9715, 0.6217], ["O", 0.9359, 0.0079, 0.3785], ["B", 0.0493, 0.0576, 0.2104], ["B", 0.976, 0.29, 0.38], ["O", 0.2294, 0.1874, 0.6077], ["B", 0.6212, 0.333, 0.7434], ["B", 0.2074, 0.4086, 0.0205], ["B", 0.2494, 0.9483, 0.9182], ["B", 0.1671, 0.199, 0.6969], ["O", 0.3605, 0.6992, 0.8848], ["O", 0.9259, 0.6604, 0.0742], ["B", 0.3675, 0.4847, 0.9143], ["O", 0.4523, 0.5591, 0.9283], ["O", 0.3653, 0.3882, 0.4879], ["B", 0.2358, 0.3363, 0.1919], ["B", 0.2987, 0.6516, 0.5095], ["O", 0.5414, 0.4107, 0.4126], ["O", 0.6971, 0.4686, 0.2791], ["O", 0.6493, 0.8954, 0.6286], ["O", 0.6998, 0.0538, 0.044], ["O", 0.2613, 0.6943, 0.6006], ["O", 0.0692, 0.3493, 0.3668], ["O", 0.6672, 0.4103, 0.6812], ["B", 0.382, 0.1597, 0.4128], ["B", 0.1429, 0.3832, 0.6656], ["B", 0.006, 0.3609, 0.0257], ["Si", 0.769, 0.3995, 0.6016], ["O", 0.0055, 0.1481, 0.2094], ["Si", 0.8838, 0.1075, 0.4229], ["O", 0.2943, 0.8573, 0.9313], ["B", 0.1823, 0.9545, 0.2417], ["B", 0.9624, 0.4491, 0.7067], ["O", 0.4314, 0.0144, 0.8233], ["O", 0.7888, 0.2778, 0.6078], ["O", 0.2784, 0.2656, 0.2534], ["O", 0.6872, 0.2844, 0.3496], ["O", 0.8468, 0.5411, 0.92], ["O", 0.5258, 0.7261, 0.9793], ["O", 0.9924, 0.9186, 0.5289], ["B", 0.1475, 0.0198, 0.7597], ["B", 0.4751, 0.7334, 0.5449], ["O", 0.4124, 0.3587, 0.662], ["O", 0.2323, 0.5896, 0.4468], ["O", 0.3652, 0.4159, 0.8327], ["O", 0.498, 0.9906, 0.649], ["O", 0.8993, 0.8309, 0.383], ["O", 0.2814, 0.4813, 0.9799], ["B", 0.64, 0.9663, 0.011], ["O", 0.9315, 0.0218, 0.6727], ["B", 0.7966, 0.0618, 0.0955], ["B", 0.9026, 0.4579, 0.9059], ["B", 0.7354, 0.5461, 0.2158], ["O", 0.793, 0.1451, 0.3439], ["B", 0.3358, 0.3858, 0.5913], ["Si", 0.8147, 0.6053, 0.0233], ["O", 0.451, 0.2464, 0.4245], ["B", 0.9104, 0.9251, 0.1481], ["O", 0.4066, 0.6701, 0.4833], ["O", 0.2674, 0.0244, 0.9908], ["O", 0.1819, 0.9586, 0.835], ["O", 0.5397, 0.9799, 0.9694], ["O", 0.1014, 0.4143, 0.9954], ["O", 0.3108, 0.1312, 0.1333], ["O", 0.7558, 0.5289, 0.1118], ["O", 0.2552, 0.9521, 0.1621], ["Si", 0.6422, 0.7537, 0.0339], ["O", 0.3366, 0.0712, 0.6822], ["B", 0.7853, 0.2486, 0.3419], ["B", 0.7471, 0.2136, 0.6867], ["B", 0.3145, 0.172, 0.2327], ["B", 0.6567, 0.8326, 0.5444], ["O", 0.7546, 0.8418, 0.4953], ["O", 0.9123, 0.3918, 0.9884], ["O", 0.0624, 0.4465, 0.6634], ["O", 0.0073, 0.2837, 0.0968], ["O", 0.1225, 0.2886, 0.7114], ["B", 0.331, 0.7526, 0.6658], ["B", 0.4367, 0.3766, 0.7666], ["O", 0.7166, 0.8039, 0.3155], ["B", 0.306, 0.12, 0.5941], ["O", 0.0134, 0.9732, 0.1484], ["O", 0.4398, 0.7691, 0.6403], ["B", 0.8488, 0.0726, 0.6365], ["O", 0.141, 0.0474, 0.2657], ["O", 0.5322, 0.3475, 0.8026], ["O", 0.6641, 0.2405, 0.7496], ["B", 0.5771, 0.9364, 0.6911], ["B", 0.7022, 0.7278, 0.2424], ["O", 0.6786, 0.8736, 0.0148], ["B", 0.7885, 0.82, 0.396], ["O", 0.7538, 0.6425, 0.2597], ["O", 0.9762, 0.203, 0.4395], ["B", 0.4463, 0.6623, 0.9334], ["O", 0.1465, 0.8711, 0.2979], ["O", 0.3476, 0.103, 0.4981], ["Si", 0.6662, 0.4013, 0.3811], ["O", 0.8933, 0.8214, 0.1397], ["B", 0.3168, 0.7867, 0.8575], ["O", 0.147, 0.1239, 0.7699], ["O", 0.86, 0.153, 0.0839], ["O", 0.2432, 0.3355, 0.0849], ["B", 0.1506, 0.6085, 0.38], ["O", 0.0455, 0.7353, 0.201], ["O", 0.5775, 0.76, 0.5103], ["B", 0.9451, 0.9187, 0.4333], ["B", 0.957, 0.7411, 0.1397], ["O", 0.733, 0.6863, 0.9852], ["O", 0.1068, 0.9705, 0.669], ["O", 0.8795, 0.3149, 0.3368], ["B", 0.1176, 0.4314, 0.314], ["O", 0.59, 0.9306, 0.7982], ["O", 0.0908, 0.5283, 0.3336], ["O", 0.8233, 0.9799, 0.1518], ["O", 0.1916, 0.418, 0.2375], ["B", 0.4524, 0.3483, 0.4423]]}, "run_times": ["r²SCAN and HSE06 on the channel's crystal in our DFT code (8 atoms): 55 s on 16 vCPUs (Intel Xeon).", "melt, quench and vibrations of the glass with PET-MAD, 6 runs (130 atoms): 2,673 to 3,858 s each on 4 vCPUs (AMD EPYC).", "r²SCAN relaxation of the glass in our DFT code, 6 runs (130 atoms): 301 to 851 s each on 16 vCPUs (AMD EPYC).", "levels of the glass in our DFT code, once with HSE06 and twice with dielectric-dependent PBE0, 6 runs (130 atoms): 257 to 444 s each on 16 vCPUs (AMD EPYC).", "melt and quench of the insulator on the channel with PET-MAD, 10 runs (267 atoms): 595 to 1,509 s each on 16 vCPUs (AMD EPYC, Intel Xeon).", "r²SCAN relaxation of the stack in our DFT code, 10 runs (267 atoms): 287 to 730 s each on 16 vCPUs (AMD EPYC, Intel Xeon)."]}